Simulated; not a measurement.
{"formula": "MgRhF6", "space_group": "R-3", "property": "barrier to an ion's migration", "of": {"ion": "F", "charge": -1, "mechanism": "vacancy", "path": "the easiest"}, "method": {"name": "r²SCAN in a supercell, on paths from nudged elastic bands in the learned potential PET-OMat", "program": "The DFT code, with UPET 0.3.1 and ASE 3.30 for the paths", "known_error": "For halide vacancies in seven simple salts in our tests, plain r²SCAN missed measured barriers by about 0.15 eV on average, and made the fluorides' too low; none of those tests was on a magnet."}, "notes": ["The barrier is the least energy, above the lowest form of one isolated vacancy, at which the hops that were found join into an endless path. The energy to make the vacancy, its binding to other defects, and zero-point motion are left out.", "The supercell has 64 atoms and repeats every 10.0 Å, with the crystal's lattice held. The vacancy is made by removing F⁻, against a uniform background charge, so no polaron goes with it.", "The potential's own figures and the size corrections come from structures that the learned potential PET-OMat relaxed and DFT didn't. The potential was trained on PBE, and has no notion of charge.", "Each energy has its own size correction, for the strain between the defect and its periodic copies, which the potential finds in a cell of 256 atoms.", "The search follows a limited number of forms and hops, and can miss a lower path.", "Fixed settings of the search for hops, unless a run says otherwise: BFGS relaxes the defect's forms to 0.015 eV/Å or for 150 steps, whichever comes first. Each hop is first relaxed halfway along, in up to 5 of the roomiest ways past the atoms in between. Only hops that may bear on a barrier, and a few more, get a band, by one of those ways. Another way gets one only if its middle lies below that band's top, so a lower way can be missed. A band starts with 5 to 9 images between its ends, and has springs of 1 eV/Å² and the improved tangent. FIRE moves it to 0.3 eV/Å or for 25 steps, and then, with its top image climbing and looser limits for the others, to 0.04 eV/Å or for 80 steps. A band that passes a resting place is split there. A top image that hasn't settled is then moved on its own, by BFGS. A hop is given up if its ends relax to other places, if over 0.12 eV/Å is left on its top image, or if an atom jumps over 2.2 Å between images. In a larger cell BFGS relaxes each form and saddle to 0.01 eV/Å or for 110 steps, with a saddle kept from moving along its unstable mode, or along its band if none is found. It counts as lost there if its fastest atom's distance to one of its 4 nearest neighbours changes by over 0.3 Å. Any band still running 120 minutes into the search is stopped, and so is any relaxation at 180 minutes.", "Fixed settings of the denser bands in PET-OMat: up to 12 hops that still have no saddle, and may decide the easiest path or the barrier that was asked for, get such bands from two starts, and keep the lower. Those have 7 to 35 images between their ends, whatever number the run has set, and springs of 5 eV/Å². FIRE moves them whole for up to 250 steps, and only then do their top images climb, by BFGS. They are given up 220 minutes into the search, and in this potential the search's other two limits on time are 180 minutes longer than usual.", "Fixed settings of DFT's correction of a hop: it takes up to 10 quasi-Newton steps, which start from the potential's force constants and move no atom over 0.2 Å. They end once the next is predicted to change the energy by under 0.02 eV, or 0.06 after the last that is allowed, and that change is added. A saddle whose first forces reach 0.15 eV/Å (rms) is also tested by a step off it, if any step is left.", "The remaining notes are on the crystal's structure and ground state.", "r²SCAN can choose the wrong magnetic order, or give one to a crystal that really has none."], "caution": "Some of these results are doubtful; see the notes after them.", "values": {"barrier_eV": 0.67, "path_crosses_the_crystal": "in the ab plane", "hops_calculated_in_DFT": [{"between": "two F sites", "length_Å": 2.81, "direction": "in the ab plane", "saddle_above_the_lowest_form_eV": 0.61}, {"between": "two F sites", "length_Å": 2.69, "direction": "in the ab plane", "saddle_above_the_lowest_form_eV": 0.67}, {"between": "two F sites", "length_Å": 2.72, "saddle_above_the_lowest_form_eV": 0.83}], "neighbours_of_the_moving_ion": {"at_the_limiting_saddle": "1 Rh at 1.86 Å and 1 Mg at 2.37 Å", "nearest_other_atom_there": "F at 2.37 Å", "nearest_Rh_there_had_they_not_moved": "1.68 Å", "nearest_Rh_when_it_is_on_its_lattice_site": "1 at 1.91 Å"}, "size_correction_in_the_barrier_eV": -0.07, "by_the_learned_potential_alone": {"barrier_eV": 0.69, "energies_along_the_limiting_hop_without_size_correction_eV": [0.0, 0.2, 0.58, 0.76, 0.48, 0.15, 0.01], "limiting_hop_bows_by_Å": 0.4}}, "structure": {"cell": {"a": 4.995, "c": 13.551}, "sites": [["Mg", "3a", 0, 0, 0], ["Rh", "3b", 0, 0, 0.5], ["F", "18f", 0.0089, 0.3706, 0.2491]], "relaxed_in": "r²SCAN", "starting_structure": "a calculated one from the Materials Project"}, "ground_state": {"method": "r²SCAN", "program": "dft", "energy_above_hull_meV_per_atom": 0, "magnetic_order": "ferromagnetic", "kind_of_order_is_decided_in_this_method": false}, "notes_on_the_results": {"notes": ["The supercell's net moment is 8.0 μB with the vacancy at rest, and 8.0 at the saddle. Each was started from one pattern of spins, and other states of the spins or orbitals, which weren't searched, could shift the barrier.", "On the potential's vacancy and saddle, r²SCAN found forces of 0.20 eV/Å (rms). Relaxing them in r²SCAN moved atoms by up to 0.18 Å. That took 1 step for the vacancy and 2 steps for the saddle.", "Of 9 candidate hops, the potential has a finished band for 7. With no correction for the cell's size, it has the limiting hop's top at 0.76 eV. The lowest hops that this calculation left to the potential are one of 2.94 Å, with its top at 0.96 eV; one of 2.80 Å, at 1.00 eV; one of 2.90 Å, at 1.17 eV. Those with no finished band include one of 3.83 Å, whose roughly relaxed middle lies at 2.73 eV.", "Joining hops into one network in all three directions takes 1.00 eV, by a calculation that rests partly on structures which only the potential relaxed.", "To the potential this lattice is squeezed, with a mean pressure of 2.5 GPa, which can shift its own values. PET-OMat takes no spins as input, and learned mostly from parallel ones.", "In the supercell the potential has 0.76 eV for the saddle that limits its own easiest path, and on the same structures, with no atom moved, a second potential, MACE-MPA-0, has 0.86 eV.", "The remaining notes are on the crystal's structure and ground state.", "The magnetic order is undecided, since the lowest states are too close to rank with confidence.", "The gap depends on the order: in r²SCAN and on the same k-points, another state, with opposed spins and no net moment, has a gap that is 0.11 eV wider.", "Without a U, the gap in r²SCAN of a compound with moments on an open d shell can be several times too narrow.", "The ground state leaves out spin–orbit coupling, which is strong on Rh, and can change or remove the moments, and with them the order and any gap."]}, "run_times": {"this_property": ["The learned potential PET-OMat, relaxations and nudged elastic bands for a vacancy's hops, then single points of the smaller cell in MACE-MPA-0 (63 atoms, at least 7 paths, minima and saddles relaxed again with 255 atoms): 5.1 min on 16 vCPUs (AMD EPYC).", "The learned potential PET-OMat, finite-difference Hessian to precondition DFT's steps, 4 runs (63 atoms): 41 to 54 s each on 4 vCPUs (AMD EPYC), summing to 3.0 min.", "r²SCAN single point, 12 runs (63 atoms, 9 k-points, spin-polarised, charged cell): 33 to 58 s each on 16 vCPUs (AMD EPYC), summing to 8.8 min.", "Together these used 3.9 vCPU-hours."]}}